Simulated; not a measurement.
{"formula": "La2CrTaN5", "space_group": "P2_1", "property": "effective masses", "method": {"name": "r²SCAN without spin–orbit coupling or phonons, as the bare bands' conductivity masses, averaged over each edge's carriers at 300 K", "program": "The DFT code and BoltzTraP2 26.3.1", "known_error": "We have no test on magnets or on bands as narrow as its holes', whose masses depend strongly on the functional, and whose real carriers often hop as small polarons."}, "notes": ["A carrier's mass is the harmonic mean over directions.", "The distance to the next band is the least at one k-point, among the states within 0.1 eV of the edge.", "Spin–orbit coupling on its heavy atoms can change the masses markedly.", "The moments are held in their order, which a real crystal may have lost at 300 K. Another order, even of nearly the same energy, can halve or double a heavy mass.", "The remaining notes are on the crystal's structure and ground state.", "r²SCAN can choose the wrong magnetic order, or give one to a crystal that really has none."], "caution": "Some of these results are doubtful; see the notes after them.", "structure": {"cell": {"a": 3.346, "b": 10.449, "c": 7.27, "beta": 103.06}, "sites": [["La", "2a", 0.1119, 0, 0.2292], ["La", "2a", 0.1168, 0.6331, 0.268], ["Cr", "2a", 0.4426, 0.7608, 0.9051], ["Ta", "2a", 0.2585, 0.3357, 0.4133], ["N", "2a", 0.0532, 0.3385, 0.0907], ["N", "2a", 0.3101, 0.9685, 0.5836], ["N", "2a", 0.3324, 0.7024, 0.6422], ["N", "2a", 0.3598, 0.3184, 0.6844], ["N", "2a", 0.4894, 0.6068, 0.0022]], "relaxed_in": "r²SCAN", "starting_structure": "a calculated one from the Alexandria database"}, "values": {"electron_mass_mₑ": 0.85, "electron_masses_by_direction_mₑ": {"at 4° from a": 0.57, "along b": 1.1, "at 4° from the normal to the ab plane": 1.3}, "electron_density_of_states_mass_mₑ": 0.96, "effective_density_of_conduction_states_at_300_K_per_cm3": 2.4e+19, "distance_to_the_next_conduction_band_of_its_spin_eV": 0.5, "hole_mass_mₑ": 4.5, "hole_masses_by_direction_mₑ": {"at 6° from a": 2.5, "at 6° from the normal to the ab plane": 5.5, "along b": 11}, "hole_density_of_states_mass_mₑ": 6.1, "effective_density_of_valence_states_at_300_K_per_cm3": 3.7e+20, "distance_to_the_next_valence_band_of_its_spin_eV": 0.0}, "ground_state": {"method": "r²SCAN", "program": "dft", "energy_above_hull_meV_per_atom": 96, "magnetic_order": "antiferromagnetic"}, "notes_on_the_results": {"notes": ["The gap of these bands, 0.30 eV, is well under HSE06's, 1.11, but HSE06 can overstate the gaps of such compounds, so either may be the nearer.", "The real crystal may be a metal, without these band edges.", "The magnetic cell is twice as large as the crystal's primitive cell. That folds the bands, so the next band can be the same one, brought from another wavevector.", "The remaining notes are on the crystal's structure and ground state.", "The crystal's relaxation began in space group Cmc2_1 with 18 atoms in the primitive cell, and didn't keep that symmetry.", "Against the structure on which the magnetic orders were first compared, the lowest one's relaxation strains the crystal by up to 1.5% and shifts atoms by up to 0.17 Å.", "Calculated moments can open a gap as narrow as this crystal's in one that is really a metal, as r²SCAN's do in TaSe₂, though a real gap may also be wider."]}, "run_times": {"this_property": ["r²SCAN single point with band energies, 7 runs (36 atoms, 270 k-points, spin-polarised): from 88 s (bands at 1 k-point) to 6.8 min (bands at 320 k-points) on 16 vCPUs (AMD EPYC), summing to 30 min.", "BoltzTraP2, band interpolation and Boltzmann transport (36 atoms, 12 bands, 546 irreducible k-points): 16 s on 4 vCPUs (Intel Xeon).", "Together these used 7.9 vCPU-hours."]}}